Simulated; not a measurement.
{"formula": "NaTl3Tc2O8", "space_group": "C2/m", "property": "plasma frequency and Fermi velocity", "method": {"name": "r²SCAN", "program": "The DFT code and BoltzTraP2 26.3.1", "known_error": "In our tests on 28 metals, its plasma frequencies missed the measured ones by 13% in the median and were mostly too high, most of all in the magnets Fe and FeSn, at 1.7 and 2.6 times the measured."}, "notes": ["BoltzTraP2 interpolated the bands from 584 irreducible k-points. The sums over the Fermi surface are at 300 K, without spin–orbit coupling. The plasma frequency is Drude's, unscreened. All electrons are taken to have one mean free path λ, which isn't calculated. Correlations that make electrons heavier are left out.", "These are the figures of the magnetic order that is given, and can change much with that order.", "The remaining notes are on the crystal's structure and ground state.", "Without a U, r²SCAN can turn an insulating oxide or halide with moments into a metal.", "r²SCAN can give a metal moments that are too large, or that the real one lacks, and can choose the wrong order."], "caution": "Some of these results are doubtful; see the notes after them.", "values": {"plasma_frequency_eV": 0.36, "rms_fermi_velocity_1e5_m_per_s": 0.88, "resistivity_times_mean_free_path_1e-16_ohm_m2": 406, "lowest_plasma_frequency_eV": 0.3, "highest_plasma_frequency_eV": 0.42, "resistivity_times_mean_free_path_along_best_axis_1e-16_ohm_m2": 363, "resistivity_times_mean_free_path_along_worst_axis_1e-16_ohm_m2": 493, "spin_polarisation_of_current_percent": 100}, "structure": {"cell": {"a": 10.485, "b": 6.058, "c": 7.757, "beta": 90.27}, "sites": [["Na", "2a", 0, 0, 0], ["Tl", "2c", 0, 0, 0.5], ["Tl", "4i", 0.3238, 0, 0.1652], ["Tc", "4i", 0.331, 0, 0.7129], ["O", "4i", 0.1733, 0, 0.7949], ["O", "4i", 0.3454, 0, 0.4873], ["O", "8j", 0.1021, 0.2496, 0.2109]], "relaxed_in": "r²SCAN", "starting_structure": "a calculated one from the Alexandria database"}, "ground_state": {"method": "r²SCAN", "program": "dft", "energy_above_hull_meV_per_atom": 16, "magnetic_order": "ferromagnetic", "kind_of_order_is_decided_in_this_method": false}, "notes_on_the_results": {"notes": ["The plasma frequency is 0.42 eV along b, 0.35 at 12° from [10−1] and 0.30 at 24° from the normal to the ab plane, with a root mean square of 0.36.", "The resistivity times λ is 363 × 10⁻¹⁶ Ω m² along b, 384 at 8° from a and 493 at 8° from the normal to the ab plane, with a harmonic mean of 406.", "The mean plasma frequency is 0.36 eV for the majority spin and 0.00 eV for the minority spin, which add in squares. In these sums the two spins have 0.11 and 0.00 states per eV and atom. With one relaxation time, the current's spin polarisation is 100%, in favour of the majority spin.", "In this method it has few carriers, whose number rests on a slight overlap of the bands, so these figures are only rough.", "The remaining notes are on the crystal's structure and ground state.", "The crystal's relaxation began in space group P-3m1 with 14 atoms in the primitive cell, and didn't keep that symmetry.", "The magnetic order is undecided, since the lowest states are too close to rank with confidence."]}, "run_times": {"this_property": ["r²SCAN single point with band energies, 5 runs (14 atoms, 360 k-points, spin-polarised): from 25 s (bands at 86 k-points) to 81 s (bands at 234 k-points) on 16 vCPUs (Intel Xeon), summing to 4.4 min.", "BoltzTraP2, band interpolation and Boltzmann transport, 3 runs (14 atoms, 5 bands): from 2 s (86 irreducible k-points) to 4 s (584 irreducible k-points) on 4 vCPUs (AMD EPYC), summing to 8 s.", "Together these used 71 vCPU-minutes."]}}